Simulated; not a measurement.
{"formula": "Cs3B6H12Se4Br", "space_group": "P6_3mc", "property": "point defect", "of": {"defect": "H vacancy", "site": ["H", "6c", 0.4338, 0.5662, 0.8046]}, "method": {"name": "DD-RSH-CAM supercell at one k-point, with the atoms held where r²SCAN left them after a search in PBEsol, and corrected for its size", "program": "VASP 6.6.1, with our DFT code for the band gap and the permittivities, and pydefect 0.10.1 for the correction", "known_error": "Seven anion vacancies' levels were 0.2 eV from measured ones on average."}, "notes": ["The remaining notes are on the crystal's structure and ground state.", "The gap in r²SCAN is typically 20 to 30% too narrow, by our tests."], "caution": "Some of these results are doubtful; see the notes after them.", "structure": {"cell": {"a": 10.721, "c": 8.887}, "sites": [["Cs", "6c", 0.1558, 0.8442, 0], ["B", "6c", 0.2308, 0.7692, 0.3657], ["B", "6c", 0.4363, 0.5637, 0.6689], ["H", "6c", 0.4338, 0.5662, 0.8046], ["H", "6c", 0.4963, 0.5037, 0.6174], ["H", "12d", 0.1076, 0.4044, 0.3236], ["Se", "2b", "1/3", "2/3", 0.2765], ["Se", "6c", 0.2258, 0.7742, 0.5969], ["Br", "2a", 0, 0, 0.254]], "relaxed_in": "r²SCAN", "starting_structure": "a calculated one from the Materials Project"}, "values": {"host_band_gap_eV": 7.14, "stable_charges": [1, 0, -1], "transition_levels": [{"charges": "+1/0", "above_valence_band_eV": 3.32, "below_conduction_band_eV": 3.82}, {"charges": "0/-1", "above_valence_band_eV": 5.24, "below_conduction_band_eV": 1.89}]}, "ground_state": {"method": "r²SCAN", "program": "our DFT code", "energy_above_hull_meV_per_atom": 0, "magnetic_order": "none"}, "notes_on_the_results": {"notes": ["Charges from +1 to −1 were calculated, in a supercell of 104 atoms whose images lie 10.7 Å apart. There, at one mean-value k-point, away from Γ, VASP relaxed seven defect structures with PBEsol, and then, with r²SCAN, the best at each charge that the defect held. A relaxation stops, often at its first step in the second functional, once it is predicted to gain under 4 meV more in the first or 8 meV in the second, and that gain is counted. One that runs out of steps may have up to 50 meV left. The size correction (after Kumagai and Oba) uses a static permittivity of 5.4 to 5.9 by axis. Of three sites it is on the one that is lowest at a charge of +1, by 0.02 and 0.03 eV in PBEsol. Its other charges were started only there, and on another site its levels may differ.", "VASP then ran DD-RSH-CAM on three of the defect's structures and on the perfect cell, with the atoms held. Those are the states that were stable in r²SCAN or might become so, and the hybrid hasn't tested any other charge. The valence-band top is the perfect cell's highest level, moved by r²SCAN's step from its k-point to the true top, and the gap of 7.1 eV is DD-RSH-CAM's by our DFT code. DD-RSH-CAM's share of exact exchange falls from 100% at short range to 32% at long range, which is the inverse of the crystal's electronic permittivity, and is half way between at 0.4 Å.", "As the Fermi level rises through the gap, the defect's charge goes from +1 to 0, then −1. (+1/0) lies 3.32 eV above the valence-band top and 3.82 eV below the conduction-band bottom. (0/−1) lies 5.24 eV above the valence-band top and 1.89 eV below the conduction-band bottom.", "Counting from the valence-band top, the study from r²SCAN's energies, in HSE06's gap of 5.6 eV, has (+1/0) at 2.13 eV; (0/−1) at 4.16 eV. That puts (+1/0) 3.49 eV and (0/−1) 1.46 eV below HSE06's conduction-band bottom.", "At a charge of +1, its nearest B (at first 1.21 Å away) moves about 0.65 Å outwards. At a charge of 0, with one unpaired electron and 79% of the atoms' spin on one B, its nearest B (at first 1.21 Å away) moves about 0.05 Å outwards. At a charge of −1, its nearest B (at first 1.21 Å away) moves about 0.3 Å inwards."]}, "run_times": {"this_property": ["Our DFT code, r²SCAN DFPT permittivity and Born charges with their ground state (52 atoms, 3×3×3 k-mesh, further k-points of its own for the field's response): 55 s on 16 vCPUs (AMD EPYC).", "Our DFT code, RPA@r²SCAN dielectric matrix at one q-point with its ground state (52 atoms, 1 k-point, 3,691 empty bands, 100 eV screening cutoff): 6.8 min on 16 vCPUs (Intel Xeon).", "Our DFT code, DD-RSH-CAM single point (52 atoms, 12 k-points): 2.2 min on 32 vCPUs (Intel Xeon).", "Our DFT code, DD-RSH-CAM's screened stand-in single point with band energies (52 atoms, 12 k-points, bands at 2 k-points): 5.4 min on 32 vCPUs (Intel Xeon).", "Our DFT code, r²SCAN single point (52 atoms, 3×3×3 k-mesh): 54 s on 4 vCPUs (Intel Xeon).", "Our DFT code, HSE06 single point with band energies (52 atoms, 12 k-points, bands at 2 k-points): 2.2 min on 32 vCPUs (AMD EPYC).", "Our DFT code, r²SCAN single point with band energies (52 atoms, 36 k-points, bands at 4 k-points): 12 s on 16 vCPUs (AMD EPYC).", "Our DFT code, r²SCAN DFPT Γ-point phonons, permittivity and Born charges with their ground state (52 atoms, 3×3×3 k-mesh, further k-points of its own for the field's response): 4.3 min on 16 vCPUs (Intel Xeon).", "pydefect, finite-size charge corrections, 8 runs: 2 to 4 s each on 4 vCPUs (AMD EPYC), summing to 20 s.", "Its runs, timed or not, include those on the perfect crystal, and the semilocal search for the defect's structures."]}}